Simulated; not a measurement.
{"formula": "La6Sn3O2", "space_group": "I4/mmm", "property": "electron–phonon coupling and superconductivity", "method": {"name": "Harmonic phonons and their coupling to the electrons by linear response in r²SCAN, without spin–orbit coupling, and then the isotropic Eliashberg equations, with an assumed μ* of 0.13, the conventional value (arXiv:cond-mat/9604124), which we take at the phonons' root mean square energy", "program": "dft", "known_error": "In our tests on 39 superconductors it gave 0.3 to 5.5 times the measured transition temperature, and typically 1.3 times, on 20 its λ was typically 1.5 times the value inferred from experiment, and a few metals that hardly superconduct, or don't, got transitions of up to 12 K."}, "notes": ["The mesh of phonons stands for a supercell 15 Å wide. The electrons' smearing of 0.4 eV, with which the phonons were calculated, can hide a weak charge-density wave. For the sums over the Fermi surface, the phonons and their coupling were interpolated onto a much denser mesh.", "A transition temperature of zero means that none was found down to 0.1 K.", "Our own script gets the gap at 0 K, which is Δ and not 2Δ, from the isotropic transition by Mitrović's fit, the coherence length from that gap, and the penetration depth from λ and the plasma energy, as means over directions for a crystal without defects."], "caution": "Some of these results are doubtful; see the notes after them.", "structure": {"cell": {"a": 4.927, "c": 26.526}, "sites": [["La", "4e", 0, 0, 0.3046], ["La", "8g", 0, 0.5, 0.0818], ["Sn", "2a", 0, 0, 0], ["Sn", "4e", 0, 0, 0.1764], ["O", "4e", 0, 0, 0.3963]], "relaxed_in": "r²SCAN", "starting_structure": "a calculated one from the Alexandria database"}, "values": {"electron_phonon_coupling_lambda": 0.39, "lambda_by_the_element_that_moves": {"La": 0.22, "Sn": 0.11, "O": 0.06}, "three_lowest_branches_share_of_lambda_percent": 11, "most_strongly_coupled_share_of_the_zone_that_gives_half_of_lambda_percent": 44, "superconducting_temperature_K": 0.19, "superconducting_temperature_at_other_mu_star_K": {"0.10": 0.46, "0.16": 0}, "superconducting_temperature_anisotropic_K": 0.27, "superconducting_temperature_by_mcmillans_formula_K": 0.22, "superconducting_temperature_by_allen_and_dynes_formula_K": 0.22, "superconducting_gap_meV": 0.028, "london_penetration_depth_nm": 110, "coherence_length_nm": 1700, "sommerfeld_coefficient_with_phonon_enhancement_mJ_per_K2_per_mol_of_formula_units": 19, "states_of_both_spins_at_fermi_level_per_eV_per_atom": 0.52, "plasma_energy_eV": 2.2, "root_mean_square_fermi_speed_1e6_m_per_s": 0.32, "coupling_weighted_logarithmic_mean_phonon_energy_meV": 13, "coupling_weighted_root_mean_square_phonon_energy_meV": 18, "lambda_times_mean_square_phonon_energy_meV2": 120, "phonon_energy_below_which_half_of_lambda_lies_meV": 12, "highest_phonon_energy_meV": 40}, "ground_state": {"method": "r²SCAN", "program": "dft", "energy_above_hull_meV_per_atom": 28, "magnetic_order": "none"}, "notes_on_the_results": {"notes": ["The density of states is averaged over much less than 0.1 eV, and a mean over that range differs from it.", "The anisotropic transition temperature is from equations that let the gap vary over the Fermi surface, and follow the density of states away from the Fermi level. At a quarter of that temperature, the middle 90% of the states at the Fermi level have gaps of 0.021 to 0.059 meV, a spread of 106% of their mean. With a transition under 1 K, that spread is unsure, and isn't among the values.", "With an eighth of the points on the mesh for the Fermi surface, λ comes out within 1%, and the transition within 0.1 K. The full mesh's density of states is within 3% of the converged one. The phonons' own mesh wasn't refined. The phonons were calculated directly at none of the wavevectors that would double the primitive cell, so an instability there could be missed."]}, "run_times": {"this_property": ["r²SCAN single point, 2 runs (11 atoms): 11 s (49 k-points) and 35 s (288 k-points) on 4 vCPUs (Intel Xeon).", "r²SCAN relaxation (11 atoms, 128 k-points, 2 steps): 9 s on 16 vCPUs (Intel Xeon).", "r²SCAN DFPT electron–phonon coupling with its ground state, Boltzmann resistivity and Eliashberg equations (11 atoms, 72 k-points, 9-point q-mesh, 1,944-point fine k- and q-mesh): 31 min on 60 vCPUs (Intel Xeon).", "Together these used 31 vCPU-hours."]}}